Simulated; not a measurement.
{"formula": "NaHgIF2", "space_group": "P2_1/m", "property": "band gap", "method": {"name": "HSE06, without phonons or spin–orbit coupling, but for the values that name the coupling", "program": "dft", "known_error": "In our tests on 150 semiconductors to which it gave 1 to 4 eV, HSE06 missed the measured gap by 0.3 eV on average, and was up to about 1 eV too narrow in ionic ones."}, "notes": ["The change that spin–orbit coupling makes to the gap is from HSE06 made self-consistent with it.", "In our tests on 16 gaps under 4 eV, HSE06 with the coupling was 0.2 eV narrower than measured on average, and it can be 1 eV narrower in an ionic crystal."], "structure": {"cell": {"a": 6.429, "b": 4.366, "c": 7.677, "beta": 102.48}, "sites": [["Na", "2e", 0.1248, 0.25, 0.4053], ["Hg", "2e", 0.193, 0.25, 0.9093], ["I", "2e", 0.5229, 0.25, 0.7565], ["F", "2e", 0.9452, 0.25, 0.6236], ["F", "2e", 0.9974, 0.25, 0.1086]], "relaxed_in": "r²SCAN+rVV10", "starting_structure": "a calculated one from the Alexandria database"}, "values": {"band_gap_eV": 2.8, "gap_type": "direct", "valence_top_at": "Γ", "conduction_bottom_at": "Γ", "least_direct_gap_eV": 2.8, "band_gap_with_spin_orbit_eV": 2.51, "least_direct_gap_with_spin_orbit_eV": 2.51}, "ground_state": {"method": "r²SCAN+rVV10", "program": "dft", "energy_above_hull_meV_per_atom": 44, "band_gap_eV": 2.09, "band_gap_with_spin_orbit_eV": 1.83, "magnetic_order": "none"}, "run_times": {"this_property": ["HSE06 single point with band energies (10 atoms, 50 k-points, bands at 3 k-points): 31 s on 16 vCPUs (Intel Xeon).", "HSE06 single point (10 atoms, 24 k-points): 12 s on 16 vCPUs (Intel Xeon).", "HSE06+SOC single point (10 atoms, 24 k-points): 88 s on 16 vCPUs (Intel Xeon).", "Together these used 35 vCPU-minutes."]}}